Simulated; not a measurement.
{"title": "The residual resistivity of NiSi2 (fluorite) with W on sites of Ni, 12.1 for each 100 of all its sites, which is 36% of its Ni sites", "composition, at.%": {"Ni": 21.3, "Si": 66.7, "W": 12.1}, "the perfect crystal": "NiSi2 (fluorite), Fm-3m (225)", "series": ["The residual resistivity of NiSi2 (fluorite) with W on sites of Ni", "The residual resistivity of NiSi2 (fluorite) with defects, about 12 for each 100 of all the crystal's sites", "The residual resistivity of silicides with W on sites of the other element, about 12 for each 100 of all the crystal's sites"], "method": "The Kubo–Greenwood formula, summed by our own script on the levels and velocities of plane-wave PAW DFT in VASP 6.6.1, in r²SCAN, PBEsol and LDA, all on structures that PBEsol relaxed at 400 eV on 2×2×2 k-points. Each method has one self-consistent run on each cell, on 8 other inequivalent k-points, at 400 eV, with a Gaussian smearing of 0.1 eV and the PBE PAW datasets Si, Ni and W. These cells have no spin, since PBEsol, begun with parallel moments, had kept none over 0.15 μB by the end of its relaxation, though its iterations can lose weak ones. A periodic cell conducts perfectly by itself, so each one's conductivity, as a mean over directions, was summed with an added scattering rate η of 0.1 to 0.5 eV (a Lorentzian's half width), and fitted to 1/(ρ + aη) + cη. The result is the cells' mean ρ, and the extrapolation is our own. The atoms are at rest, so it leaves out phonons, as well as grain boundaries, surfaces, spin–orbit coupling and localisation beyond the cell.", "structures found by": "Three supercells of different shapes each had 69 Ni and 138 Si sites. In each, 25 random Ni atoms were replaced by W. Each cell was shaken and relaxed on the learned potential PET-MAD, and PBEsol then relaxed its atoms and its cell. The disorder is frozen in, and wasn't annealed. We didn't calculate whether the crystal would hold so much, or would hold it in this form, so a real film may instead have other defects, clusters or a second phase.", "our tests": "We compared about 680 of our results with about 3 defects for each 100 sites, in PBEsol, with the dilute limit by another method and program, which they needn't match exactly. In hosts with ample carriers, about 530 defects with no spin gave a median of 0.99 times that limit, with four fifths between 0.78 and 1.22 times, and all between 0.3 and 2.5. Another 70 weak scatterers, whose limit is under 5 µΩ·cm, gave 0.8 to 2.3 times, and 34 that were run with spin 0.2 to 1.9. In semimetals and other hosts with few carriers, 46 gave 0.1 to 3.3 times. That leaves out the cases that we call unresolved and ten whose guests lay in another place, and no larger amount was compared. The functionals share these errors, so their spread is no bound on them.", "lab check": "This method narrowly passed its lab check on crystals. r²SCAN (or PBEsol, for three with moments) was off by a factor of 1.32 on average, where our limit for passing is 1.35, against the measured residual resistivities of 21 crystals with 2 to 26% of vacancies or solutes. It gave 0.6 to 1.3 times the measured value, but 3.5 times for one nitride whose perfect crystal is unstable. It put in the right order all ten pairs that differ only in amount, and whose measured values differ by over 20%. None had interstitials or exchanged atoms, and none was of NiAl, TiN, Ru, Mo, Rh or Ir.", "doubts": ["Some of these results are doubtful; see the notes after them."], "results": {"r²SCAN": {"the residual resistivity, in µΩ·cm": 229, "the same from each cell alone, µΩ·cm": [233, 222, 232], "the same from η of 0.2 to 0.6 eV, µΩ·cm": 229, "the same for the perfect crystal, which should give zero, µΩ·cm": 1.5, "states at the Fermi level, per eV and atom": 0.26, "the perfect crystal's states there": 0.26}, "PBEsol": {"the residual resistivity, in µΩ·cm": 215, "the same from each cell alone, µΩ·cm": [216, 213, 215], "the same from η of 0.2 to 0.6 eV, µΩ·cm": 214, "the same for the perfect crystal, which should give zero, µΩ·cm": 0.9, "states at the Fermi level, per eV and atom": 0.29, "the perfect crystal's states there": 0.31}, "LDA": {"the residual resistivity, in µΩ·cm": 211, "the same from each cell alone, µΩ·cm": [211, 210, 211], "the same from η of 0.2 to 0.6 eV, µΩ·cm": 210, "the same for the perfect crystal, which should give zero, µΩ·cm": 0.8, "states at the Fermi level, per eV and atom": 0.29, "the perfect crystal's states there": 0.31}}, "the methods' range, as % of their mean": 8, "the resistivity over the number of defects for each 100 of all the sites, µΩ·cm": {"r²SCAN": 19, "PBEsol": 18, "LDA": 17}, "each element's rough share of the states at the Fermi level within the atoms' spheres, in r²SCAN, %": {"Ni": 33, "Si": 24, "W": 44}, "the relaxed cells, in PBEsol": {"density, g/cm³": 6.35, "the perfect crystal's density, g/cm³": 4.87, "swelling over the perfect crystal with as many sites, % by volume (unsure by 0.5 points or more)": 7.0, "the largest principal strain of any cell against the perfect crystal, at equal volumes, % (unsure by up to 2 points)": 4.0, "rms move of the atoms from their sites, Å": 0.36, "shortest and typical distance from an atom of the first element to the nearest of the second, Å": {"W–W": [2.94, 3.23], "W–Ni": [2.88, 3.86], "W–Si": [2.35, 2.43], "Ni–Ni": [2.82, 3.61], "Ni–Si": [2.14, 2.27], "Si–Si": [2.27, 2.53]}}, "the first cell": {"vectors, Å": [[5.47, -8.382, 8.098], [-10.792, -8.433, -2.852], [8.188, -8.675, -11.083]], "atoms, Å": [["Si", 1.43, -15.64, -9.81], ["Si", 4.55, -12.18, -6.48], ["Si", 4.19, -12.92, -9.98], ["Si", 6.9, -9.79, -6.86], ["Si", 6.81, -10.3, -9.79], ["Si", -1.25, -15.64, -10.03], ["Si", 1.49, -18.39, -7.23], ["Si", 4.11, -15.7, -4.35], ["Si", 4.12, -15.9, -7.03], ["Si", 6.56, -13.15, -4.14], ["Si", 6.89, -12.34, -6.88], ["Si", -1.19, -18.24, -7.18], ["Si", -1.26, -18.27, -9.77], ["Si", 1.48, -15.6, -7.21], ["Si", 4.1, -18.56, -4.33], ["Si", 6.78, -15.81, -1.68], ["Si", 6.7, -15.73, -4.26], ["Si", 9.53, -12.97, -1.75], ["Si", 9.71, -13.0, -4.34], ["Si", 1.38, -18.46, -4.45], ["Si", 6.94, -18.71, -1.66], ["Si", 4.04, -7.02, -7.0], ["Si", 9.34, -15.65, -1.75], ["Si", 1.32, -21.32, -2.05], ["Si", 1.35, -21.06, -4.58], ["Si", 4.06, -18.7, -1.73], ["Si", -1.42, -13.02, -9.94], ["Si", 1.4, -10.11, -7.07], ["Si", -1.18, -15.57, -6.96], ["Si", 1.52, -12.56, -4.31], ["Si", 1.1, -12.83, -7.01], ["Si", 4.19, -9.7, -4.39], ["Si", 4.09, -9.83, -7.17], ["Si", -3.85, -15.32, -6.96], ["Si", -4.04, -15.39, -9.6], ["Si", -1.28, -12.91, -6.96], ["Si", 1.6, -15.64, -4.46], ["Si", 4.19, -12.44, -1.62], ["Si", 4.16, -12.75, -4.13], ["Si", 6.9, -9.78, -1.55], ["Si", 6.96, -9.41, -4.15], ["Si", -0.82, -15.97, -4.49], ["Si", 1.27, -18.41, -1.67], ["Si", 3.99, -16.22, 0.65], ["Si", 4.06, -16.07, -1.78], ["Si", 6.7, -12.86, 0.95], ["Si", 6.72, -12.75, -1.59], ["Si", -1.22, -18.44, -1.57], ["Si", -1.31, -18.39, -4.5], ["Si", 1.4, -15.87, -1.69], ["Si", 6.71, -15.78, 0.89], ["Si", -6.43, -12.39, -6.42], ["Si", 9.4, -12.83, 0.83], ["Si", -4.01, -9.96, -6.81], ["Si", -3.96, -12.75, -6.43], ["Si", -1.29, -9.81, -4.17], ["Si", -1.37, -10.21, -7.07], ["Si", 1.19, -7.24, -4.61], ["Si", -1.3, -12.34, -4.0], ["Si", 1.89, -9.72, -1.5], ["Si", 1.48, -9.9, -4.26], ["Si", 4.14, -6.89, -1.45], ["Si", 3.89, -7.24, -4.39], ["Si", -3.89, -12.64, -3.93], ["Si", -1.21, -15.36, -1.21], ["Si", 1.44, -12.61, 1.01], ["Si", 1.44, -12.45, -1.69], ["Si", 4.37, -9.83, 1.29], ["Si", 4.29, -9.7, -1.57], ["Si", -3.85, -15.1, -1.49], ["Si", -4.26, -15.46, -4.18], ["Si", -1.24, -12.63, -1.46], ["Si", 1.44, -15.37, 1.18], ["Si", 4.04, -12.84, 3.85], ["Si", 4.01, -12.41, 0.93], ["Si", -3.68, -18.19, 0.98], ["Si", 7.06, -10.13, 1.17], ["Si", -1.11, -15.33, 1.24], ["Si", 6.45, -13.24, 3.32], ["Si", -6.68, -9.83, -4.09], ["Si", -1.12, -18.37, 1.21], ["Si", -4.06, -6.99, -4.2], ["Si", -3.92, -9.65, -4.1], ["Si", -1.36, -6.84, -1.28], ["Si", -1.43, -7.06, -4.03], ["Si", 1.43, -4.32, -1.11], ["Si", -3.95, -12.58, -1.36], ["Si", -1.82, -9.7, 0.89], ["Si", -1.66, -9.45, -1.5], ["Si", 1.4, -7.14, 1.42], ["Si", 1.48, -6.95, -1.05], ["Si", -6.73, -12.71, -1.26], ["Si", -6.73, -12.66, -4.05], ["Si", -4.14, -9.66, -1.46], ["Si", -1.22, -12.45, 1.29], ["Si", 1.5, -9.98, 4.01], ["Si", 1.81, -9.8, 1.15], ["Si", 4.61, -7.34, 3.76], ["Si", 4.23, -6.94, 1.4], ["Si", -3.98, -12.57, 1.33], ["Si", -1.25, -15.32, 3.85], ["Si", -4.09, -4.25, -1.41], ["Si", 1.45, -12.55, 3.94], ["Si", 4.29, -10.15, 6.48], ["Si", 4.31, -9.93, 3.89], ["Si", -3.83, -15.9, 3.81], ["Si", -3.79, -15.46, 1.22], ["Si", -1.31, -12.6, 3.9], ["Si", -9.09, -10.14, -4.46], ["Si", -6.79, -6.94, -1.49], ["Si", -6.66, -9.84, -1.47], ["Si", 4.06, -15.47, -9.71], ["Si", -4.25, -6.87, -1.51], ["Si", 6.88, -12.79, -9.61], ["Si", -1.26, -4.33, -1.47], ["Si", -9.2, -9.98, -1.29], ["Si", -4.13, -9.75, 1.2], ["Si", 6.71, -16.01, -7.17], ["Si", -1.5, -6.99, 1.38], ["Si", 9.58, -12.59, -6.9], ["Si", 1.36, -4.26, 1.59], ["Si", 1.51, -18.49, -9.84], ["Si", 4.06, -20.97, -7.22], ["Si", 6.89, -18.62, -4.34], ["Si", -1.37, -9.93, 4.24], ["Si", 9.38, -15.71, -4.32], ["Si", 0.94, -7.39, 3.93], ["Si", 1.4, -21.03, -7.15], ["Si", -6.72, -12.4, 1.32], ["Si", 4.15, -18.4, -7.11], ["Si", 6.78, -21.34, -4.43], ["Si", 4.16, -10.11, -9.82], ["Si", 9.61, -18.47, -4.38], ["Si", 7.31, -7.98, -10.07], ["Si", 4.56, -7.7, 6.84], ["Si", 4.05, -21.03, -4.49], ["Si", -1.12, -16.17, -12.63], ["Si", 1.31, -12.95, -9.81], ["Ni", 0.29, -17.14, -11.15], ["Ni", 2.67, -14.26, -11.18], ["Ni", 5.55, -11.58, -11.28], ["Ni", 0.1, -19.66, -8.49], ["Ni", 2.82, -17.1, -8.55], ["Ni", 8.28, -11.25, -8.26], ["Ni", 2.75, -19.64, -5.84], ["Ni", 5.45, -17.23, -5.56], ["Ni", 5.5, -19.94, -3.06], ["Ni", 8.08, -17.19, -3.03], ["Ni", -2.48, -16.73, -8.45], ["Ni", -0.04, -14.36, -8.54], ["Ni", 0.32, -17.1, -5.92], ["Ni", 5.9, -11.11, -5.08], ["Ni", -0.04, -19.79, -3.25], ["Ni", 2.71, -17.25, -3.11], ["Ni", 5.2, -14.33, -2.64], ["Ni", 5.53, -17.38, -0.5], ["Ni", 8.0, -14.28, -0.42], ["Ni", 0.0, -11.2, -5.54], ["Ni", 2.68, -8.6, -5.83], ["Ni", 3.02, -11.11, -3.0], ["Ni", 5.4, -8.27, -2.95], ["Ni", 0.12, -16.93, -0.05], ["Ni", 5.51, -11.14, -0.25], ["Ni", -5.19, -11.16, -5.11], ["Ni", -2.67, -8.38, -5.55], ["Ni", -5.4, -13.89, -2.71], ["Ni", -2.74, -11.07, -2.66], ["Ni", -2.59, -13.88, 0.06], ["Ni", 3.15, -8.34, 0.0], ["Ni", -2.35, -16.88, 2.43], ["Ni", 0.17, -13.9, 2.56], ["Ni", 2.88, -11.26, 2.55], ["Ni", 5.95, -8.45, 2.34], ["Ni", -7.99, -11.32, -2.66], ["Ni", -5.45, -8.34, -2.86], ["Ni", -2.82, -5.62, -2.75], ["Ni", -5.31, -11.21, -0.1], ["Ni", -3.03, -8.1, -0.14], ["Ni", -0.02, -5.55, 0.22], ["Ni", -2.64, -11.0, 2.64], ["Ni", 0.06, -11.3, 5.41], ["Ni", 0.37, -0.75, -0.12], ["W", 5.34, -14.01, -8.02], ["W", 8.0, -14.25, -5.85], ["W", 11.34, -14.62, -3.06], ["W", 2.68, -22.89, -3.57], ["W", 2.93, -11.76, -8.24], ["W", 5.6, -8.38, -8.5], ["W", 2.99, -14.0, -5.95], ["W", 8.05, -11.43, -3.19], ["W", -5.53, -13.79, -8.19], ["W", -2.97, -11.69, -8.38], ["W", -2.36, -14.24, -5.11], ["W", -2.52, -16.66, -2.9], ["W", 0.02, -14.22, -3.0], ["W", 2.93, -14.23, -0.49], ["W", 4.81, -14.44, 1.94], ["W", 8.28, -11.72, 2.77], ["W", 0.19, -8.36, -2.62], ["W", 2.59, -5.57, -3.02], ["W", 0.03, -10.82, -0.27], ["W", 5.91, -11.6, 5.01], ["W", -5.51, -14.16, 2.74], ["W", -0.14, -8.97, 2.35], ["W", 2.72, -5.85, 3.21], ["W", -2.99, -14.03, 5.17], ["W", 2.89, -8.24, 5.26]]}, "notes_on_the_results": {"doubts": ["In the relaxation up to 18 of a cell's atoms on sites moved by over 0.6 Å, so many of its defects may have changed their form, and the name says only how they began.", "A cell changed its shape by 4%, which a film's surroundings might not allow.", "A relaxation stopped early, with forces of up to 0.12 eV/Å and pressures of up to 0.3 GPa."]}, "run_times": ["relaxations with the learned potential PET-MAD, and not DFT, 4 runs (207 atoms): 50 to 2,072 s each on 4 vCPUs (AMD EPYC, Intel Xeon).", "PBEsol test for moments, in VASP, 4 runs (207 atoms): 1,235 to 1,703 s each on 32 vCPUs (AMD EPYC, Intel Xeon).", "PBEsol relaxation, in VASP, 11 runs (207 atoms): 783 to 4,505 s each on 32 vCPUs (AMD EPYC, Intel Xeon).", "r²SCAN single point with optical matrix elements, in VASP, 6 runs (207 atoms): 1,593 to 3,656 s each on 32 vCPUs (AMD EPYC, Intel Xeon).", "PBEsol single point with optical matrix elements, in VASP, 6 runs (207 atoms): 1,306 to 2,568 s each on 32 vCPUs (AMD EPYC, Intel Xeon).", "LDA single point with optical matrix elements, in VASP, 6 runs (207 atoms): 1,118 to 2,445 s each on 32 vCPUs (AMD EPYC, Intel Xeon)."]}